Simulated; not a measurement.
{"material": "Zn₀.₈₇₅Mg₀.₁₂₅S₀.₉₃₇₅Te₀.₀₆₂₅/AlP on AlP(110)", "family": "junctions between semiconductors of different families", "design": {"substrate": "AlP", "face": "110", "first": "Zn0.875Mg0.125S0.9375Te0.0625", "second": "AlP"}, "junction": "Zn₀.₈₇₅Mg₀.₁₂₅S₀.₉₃₇₅Te₀.₀₆₂₅/AlP on AlP(110)", "substrate": "AlP", "face": "110", "method": "VASP. Each layer is strained to the substrate's lattice and relaxed in r²SCAN+rVV10. Its band edges are HSE06's, plus the shift that spin–orbit coupling gives the valence edge in r²SCAN. A superlattice of the two, relaxed in r²SCAN, lines them up. An alloy's conduction edge is the centre of its lowest unfolded valley. Its valence edge comes from the centre of its cell's three top levels, split again by the standard three-band formula, with its parents' calculated splitting under this strain and the cell's own strength of spin–orbit coupling.", "check_against_measurements": {"summary": "Against 14 measured junctions between families, the barrier for holes missed by 0.38 eV on average and by up to 0.75. Ten have germanium or its tin alloy as one side, six of them from one laboratory, and all ten steps came out too large in size. Only two join a III–V to a II–VI, and both came out about 0.2 eV too small. The other two, with silicon and copper chloride, came out 0.6 eV too small, and silicon-rich layers were left out of these rules after that was seen. Ten were measured on (001), where the offset depends on the interface's make-up, and all were calculated on (110). Barriers for electrons missed by 0.34 on average, their changes were no better than predicting none, and the gaps weren't scored.", "properties": {"barrier for holes": {"bar": "missed, with values 0.38 eV off on average against a bar of 0.34, though its error in a change is 0.17 where predicting no change has 0.49", "least_change_taken_as_resolved": "0.65 eV"}}, "failed": {"barrier for electrons": "an error in a change of 0.34 eV, against a bar of 0.17 and 0.33 for predicting no change"}}, "limits": "The atoms are at rest and the interfaces abrupt. Each layer is taken as coherent and uniform, whether or not it could be grown so. This method's gaps are mostly too small, by up to about 0.3 eV in cubic III–V compounds, 0.5 in cubic II–VI ones and 0.9 in ZnO, so it can close a narrow gap that is really open. Real interfaces between families mix and dope each other, which is left out. Against the centre of the top levels in cells of 256 atoms, in r²SCAN without spin–orbit coupling, an alloy's valence edge was mostly within 0.04 eV, but up to 0.12 too low in alloys of very unlike anions, whose highest, partly localised level lay up to 0.18 above it. The small cell also mixes the valleys, so the conduction edge can lie 0.3 eV above the cell's lowest level, and is then uncertain by about 0.1.", "definition": "A barrier is the step in energy that a carrier meets in passing from the first layer into the second, as the mean of the superlattice's two interfaces. For electrons it is the second layer's conduction edge less the first's, and for holes the first layer's valence edge less the second's.", "barriers_eV": {"HSE06": {"electrons": -0.272, "holes": -0.469}, "HSE06 with spin–orbit coupling": {"electrons": -0.272, "holes": -0.38}}, "alignment_as_calculated": "of type I, with both carriers in the second layer, though its smaller barrier is near enough to zero for the method's error to change the type", "first_layer": {"material": "Zn0.875Mg0.125S0.9375Te0.0625", "cell": "one special quasirandom structure of 32 atoms", "unstrained_a_by_Vegards_law_A": 5.451, "mean_strain_in_plane_percent": 0.22, "strain_along_growth_axis_percent": -0.1, "mean_tensile_stress_in_plane_GPa": 0.4, "mean_bond_lengths_A": {"Mg–S": 2.416, "Mg–Te": 2.664, "Zn–S": 2.343, "Zn–Te": 2.547}, "band_gap_eV": {"HSE06": 3.011, "HSE06 with spin–orbit coupling": 2.902}, "HSE06_valleys_above_conduction_edge_eV": {"Γ": [0.0], "X": [0.98, 0.97, 0.97], "Δ": [1.13, 1.12, 1.11], "L": [1.2, 1.19, 1.28, 1.22]}, "splitting_of_top_two_valence_bands_from_its_parents_under_this_strain_eV": 0.014, "small_cells_own_highest_level_above_the_valence_edge_eV": 0.067, "structure_before_relaxing": {"cell_A": [[7.726, 0.0, 0.0], [0.0, 10.926, 0.0], [0.0, 0.0, 7.699]], "symbols": ["Zn", "S", "Zn", "S", "Zn", "Te", "Zn", "S", "Zn", "S", "Zn", "S", "Mg", "S", "Zn", "S", "Zn", "S", "Zn", "S", "Zn", "S", "Mg", "S", "Zn", "S", "Zn", "S", "Zn", "S", "Zn", "S"], "positions_A": [[0.0, 0.0, 0.962], [0.0, 1.366, 2.887], [1.931, 2.732, 2.887], [1.931, 4.097, 0.962], [0.0, 0.0, 4.812], [0.0, 1.366, 6.736], [1.931, 2.732, 6.736], [1.931, 4.097, 4.812], [0.0, 5.463, 0.962], [0.0, 6.829, 2.887], [1.931, 8.194, 2.887], [1.931, 9.56, 0.962], [0.0, 5.463, 4.812], [0.0, 6.829, 6.736], [1.931, 8.194, 6.736], [1.931, 9.56, 4.812], [3.863, 0.0, 0.962], [3.863, 1.366, 2.887], [5.794, 2.732, 2.887], [5.794, 4.097, 0.962], [3.863, 0.0, 4.812], [3.863, 1.366, 6.736], [5.794, 2.732, 6.736], [5.794, 4.097, 4.812], [3.863, 5.463, 0.962], [3.863, 6.829, 2.887], [5.794, 8.194, 2.887], [5.794, 9.56, 0.962], [3.863, 5.463, 4.812], [3.863, 6.829, 6.736], [5.794, 8.194, 6.736], [5.794, 9.56, 4.812]]}, "structure_after_relaxing": {"cell_A": [[7.726, 0.0, 0.0], [0.0, 10.926, 0.0], [0.0, 0.0, 7.701]], "symbols": ["Zn", "S", "Zn", "S", "Zn", "Te", "Zn", "S", "Zn", "S", "Zn", "S", "Mg", "S", "Zn", "S", "Zn", "S", "Zn", "S", "Zn", "S", "Mg", "S", "Zn", "S", "Zn", "S", "Zn", "S", "Zn", "S"], "positions_A": [[0.003, -0.142, 1.106], [0.009, 1.363, 2.886], [1.959, 2.705, 2.876], [1.965, 4.14, 0.993], [0.004, -0.145, 4.667], [-0.005, 1.343, 6.737], [2.065, 2.824, 6.755], [2.028, 4.082, 4.788], [0.023, 5.492, 0.981], [0.014, 6.89, 2.844], [1.955, 8.179, 2.875], [1.964, 9.523, 0.989], [0.031, 5.474, 4.812], [0.006, 6.881, 6.797], [1.941, 8.206, 6.753], [1.957, 9.504, 4.788], [3.859, -0.029, 0.984], [3.875, 1.343, 2.88], [5.79, 2.707, 2.868], [5.785, 4.201, 1.052], [3.856, -0.033, 4.79], [3.8, 1.269, 6.742], [5.557, 2.897, 6.74], [5.731, 4.152, 4.708], [3.859, 5.524, 0.994], [3.856, 6.858, 2.887], [5.779, 8.167, 2.876], [5.763, 9.525, 0.988], [3.859, 5.522, 4.779], [3.864, 6.836, 6.737], [5.79, 8.201, 6.752], [5.769, 9.507, 4.789]]}}, "second_layer": {"material": "AlP", "cell": "four atoms", "unstrained_a_by_Vegards_law_A": 5.463, "mean_strain_in_plane_percent": 0.0, "strain_along_growth_axis_percent": -0.0, "mean_tensile_stress_in_plane_GPa": -0.0, "mean_bond_lengths_A": {"Al–P": 2.366}, "band_gap_eV": {"HSE06": 2.269, "HSE06 with spin–orbit coupling": 2.25}, "HSE06_valleys_above_conduction_edge_eV": {"X": [0.0, 0.0, 0.0], "Δ": [0.17, 0.17, 0.17], "L": [1.37, 1.37, 1.37, 1.37], "Γ": [1.94]}, "r2SCAN_splitting_of_top_two_valence_bands_eV": 0.0, "structure_before_relaxing": {"cell_A": [[3.863, 0.0, 0.0], [0.0, 5.463, 0.0], [0.0, 0.0, 3.863]], "symbols": ["Al", "P", "Al", "P"], "positions_A": [[0.0, 0.0, 0.966], [0.0, 1.366, 2.897], [1.931, 2.732, 2.897], [1.931, 4.097, 0.966]]}, "structure_after_relaxing": {"cell_A": [[3.863, 0.0, 0.0], [0.0, 5.463, 0.0], [0.0, 0.0, 3.863]], "symbols": ["Al", "P", "Al", "P"], "positions_A": [[0.0, 0.0, 0.966], [0.0, 1.366, 2.897], [1.931, 2.732, 2.897], [1.931, 4.097, 0.966]]}}, "superlattice_before_relaxing": {"cell_A": [[7.726, 0.0, 0.0], [0.0, 10.926, 0.0], [0.0, 0.0, 30.853]], "symbols": ["Zn", "S", "Zn", "S", "Zn", "Te", "Zn", "S", "Zn", "S", "Zn", "S", "Mg", "S", "Zn", "S", "Zn", "S", "Zn", "S", "Zn", "S", "Mg", "S", "Zn", "S", "Zn", "S", "Zn", "S", "Zn", "S", "Zn", "S", "Zn", "S", "Zn", "Te", "Zn", "S", "Zn", "S", "Zn", "S", "Mg", "S", "Zn", "S", "Zn", "S", "Zn", "S", "Zn", "S", "Mg", "S", "Zn", "S", "Zn", "S", "Zn", "S", "Zn", "S", "Al", "P", "Al", "P", "Al", "P", "Al", "P", "Al", "P", "Al", "P", "Al", "P", "Al", "P", "Al", "P", "Al", "P", "Al", "P", "Al", "P", "Al", "P", "Al", "P", "Al", "P", "Al", "P", "Al", "P", "Al", "P", "Al", "P", "Al", "P", "Al", "P", "Al", "P", "Al", "P", "Al", "P", "Al", "P", "Al", "P", "Al", "P", "Al", "P", "Al", "P", "Al", "P", "Al", "P", "Al", "P"], "positions_A": [[0.003, 10.784, 1.106], [0.009, 1.363, 2.886], [1.959, 2.705, 2.876], [1.965, 4.14, 0.993], [0.004, 10.781, 4.667], [7.72, 1.343, 6.737], [2.065, 2.824, 6.755], [2.028, 4.082, 4.788], [0.023, 5.492, 0.981], [0.014, 6.89, 2.844], [1.955, 8.179, 2.875], [1.964, 9.523, 0.989], [0.031, 5.474, 4.812], [0.006, 6.881, 6.797], [1.941, 8.206, 6.753], [1.957, 9.504, 4.788], [3.859, 10.897, 0.984], [3.875, 1.343, 2.88], [5.79, 2.707, 2.868], [5.785, 4.201, 1.052], [3.856, 10.893, 4.79], [3.8, 1.269, 6.742], [5.557, 2.897, 6.74], [5.731, 4.152, 4.708], [3.859, 5.524, 0.994], [3.856, 6.858, 2.887], [5.779, 8.167, 2.876], [5.763, 9.525, 0.988], [3.859, 5.522, 4.779], [3.864, 6.836, 6.737], [5.79, 8.201, 6.752], [5.769, 9.507, 4.789], [0.003, 10.784, 8.807], [0.009, 1.363, 10.587], [1.959, 2.705, 10.577], [1.965, 4.14, 8.693], [0.004, 10.781, 12.368], [7.72, 1.343, 14.438], [2.065, 2.824, 14.456], [2.028, 4.082, 12.489], [0.023, 5.492, 8.682], [0.014, 6.89, 10.545], [1.955, 8.179, 10.576], [1.964, 9.523, 8.69], [0.031, 5.474, 12.513], [0.006, 6.881, 14.498], [1.941, 8.206, 14.454], [1.957, 9.504, 12.489], [3.859, 10.897, 8.685], [3.875, 1.343, 10.581], [5.79, 2.707, 10.569], [5.785, 4.201, 8.753], [3.856, 10.893, 12.491], [3.8, 1.269, 14.443], [5.557, 2.897, 14.441], [5.731, 4.152, 12.409], [3.859, 5.524, 8.695], [3.856, 6.858, 10.588], [5.779, 8.167, 10.577], [5.763, 9.525, 8.688], [3.859, 5.522, 12.48], [3.864, 6.836, 14.438], [5.79, 8.201, 14.452], [5.769, 9.507, 12.49], [0.0, 0.0, 16.367], [0.0, 1.366, 18.299], [1.931, 2.732, 18.299], [1.931, 4.097, 16.367], [0.0, 0.0, 20.23], [0.0, 1.366, 22.162], [1.931, 2.732, 22.162], [1.931, 4.097, 20.23], [0.0, 0.0, 24.093], [0.0, 1.366, 26.025], [1.931, 2.732, 26.025], [1.931, 4.097, 24.093], [0.0, 0.0, 27.956], [0.0, 1.366, 29.888], [1.931, 2.732, 29.888], [1.931, 4.097, 27.956], [0.0, 5.463, 16.367], [0.0, 6.829, 18.299], [1.931, 8.194, 18.299], [1.931, 9.56, 16.367], [0.0, 5.463, 20.23], [0.0, 6.829, 22.162], [1.931, 8.194, 22.162], [1.931, 9.56, 20.23], [0.0, 5.463, 24.093], [0.0, 6.829, 26.025], [1.931, 8.194, 26.025], [1.931, 9.56, 24.093], [0.0, 5.463, 27.956], [0.0, 6.829, 29.888], [1.931, 8.194, 29.888], [1.931, 9.56, 27.956], [3.863, 0.0, 16.367], [3.863, 1.366, 18.299], [5.794, 2.732, 18.299], [5.794, 4.097, 16.367], [3.863, 0.0, 20.23], [3.863, 1.366, 22.162], [5.794, 2.732, 22.162], [5.794, 4.097, 20.23], [3.863, 0.0, 24.093], [3.863, 1.366, 26.025], [5.794, 2.732, 26.025], [5.794, 4.097, 24.093], [3.863, 0.0, 27.956], [3.863, 1.366, 29.888], [5.794, 2.732, 29.888], [5.794, 4.097, 27.956], [3.863, 5.463, 16.367], [3.863, 6.829, 18.299], [5.794, 8.194, 18.299], [5.794, 9.56, 16.367], [3.863, 5.463, 20.23], [3.863, 6.829, 22.162], [5.794, 8.194, 22.162], [5.794, 9.56, 20.23], [3.863, 5.463, 24.093], [3.863, 6.829, 26.025], [5.794, 8.194, 26.025], [5.794, 9.56, 24.093], [3.863, 5.463, 27.956], [3.863, 6.829, 29.888], [5.794, 8.194, 29.888], [5.794, 9.56, 27.956]]}, "superlattice_after_relaxing": {"cell_A": [[7.726, 0.0, 0.0], [0.0, 10.926, 0.0], [0.0, 0.0, 30.853]], "symbols": ["Zn", "S", "Zn", "S", "Zn", "Te", "Zn", "S", "Zn", "S", "Zn", "S", "Mg", "S", "Zn", "S", "Zn", "S", "Zn", "S", "Zn", "S", "Mg", "S", "Zn", "S", "Zn", "S", "Zn", "S", "Zn", "S", "Zn", "S", "Zn", "S", "Zn", "Te", "Zn", "S", "Zn", "S", "Zn", "S", "Mg", "S", "Zn", "S", "Zn", "S", "Zn", "S", "Zn", "S", "Mg", "S", "Zn", "S", "Zn", "S", "Zn", "S", "Zn", "S", "Al", "P", "Al", "P", "Al", "P", "Al", "P", "Al", "P", "Al", "P", "Al", "P", "Al", "P", "Al", "P", "Al", "P", "Al", "P", "Al", "P", "Al", "P", "Al", "P", "Al", "P", "Al", "P", "Al", "P", "Al", "P", "Al", "P", "Al", "P", "Al", "P", "Al", "P", "Al", "P", "Al", "P", "Al", "P", "Al", "P", "Al", "P", "Al", "P", "Al", "P", "Al", "P", "Al", "P", "Al", "P"], "positions_A": [[0.001, 10.929, 0.871], [0.004, 1.269, 2.839], [1.95, 2.597, 2.891], [1.931, 4.03, 0.993], [0.003, 10.673, 4.608], [7.715, 1.244, 6.682], [2.056, 2.728, 6.72], [2.024, 4.007, 4.766], [0.002, 5.452, 0.89], [0.005, 6.793, 2.816], [1.944, 8.088, 2.824], [1.934, 9.524, 0.957], [0.028, 5.391, 4.784], [0.005, 6.784, 6.771], [1.937, 8.109, 6.716], [1.956, 9.4, 4.747], [3.866, 10.926, 0.9], [3.868, 1.246, 2.896], [5.786, 2.595, 2.85], [5.797, 4.034, 0.969], [3.855, 10.79, 4.782], [3.801, 1.184, 6.724], [5.557, 2.811, 6.694], [5.731, 4.072, 4.662], [3.862, 5.441, 0.893], [3.856, 6.756, 2.836], [5.78, 8.08, 2.835], [5.795, 9.519, 0.964], [3.859, 5.446, 4.747], [3.864, 6.746, 6.712], [5.792, 8.105, 6.718], [5.765, 9.407, 4.754], [0.003, 10.697, 8.766], [0.009, 1.273, 10.554], [1.962, 2.615, 10.542], [1.964, 4.045, 8.658], [0.006, 10.676, 12.328], [7.731, 1.303, 14.375], [2.06, 2.85, 14.486], [2.027, 4.0, 12.443], [0.022, 5.397, 8.656], [0.012, 6.789, 10.527], [1.95, 8.081, 10.54], [1.961, 9.429, 8.655], [0.033, 5.385, 12.502], [0.006, 6.824, 14.484], [1.942, 8.221, 14.501], [1.956, 9.405, 12.452], [3.858, 10.803, 8.659], [3.875, 1.249, 10.561], [5.789, 2.619, 10.535], [5.784, 4.104, 8.711], [3.855, 10.783, 12.46], [3.781, 1.205, 14.418], [5.542, 2.855, 14.426], [5.736, 4.068, 12.369], [3.86, 5.428, 8.665], [3.856, 6.764, 10.563], [5.78, 8.069, 10.542], [5.765, 9.431, 8.655], [3.861, 5.429, 12.459], [3.866, 6.786, 14.425], [5.79, 8.22, 14.493], [5.77, 9.414, 12.45], [-0.001, -0.082, 16.557], [0.001, 1.459, 18.34], [1.939, 2.83, 18.297], [1.963, 4.209, 16.37], [0.001, 0.103, 20.279], [0.001, 1.456, 22.209], [1.934, 2.817, 22.196], [1.931, 4.169, 20.255], [0.002, 0.082, 24.128], [0.002, 1.451, 26.05], [1.934, 2.817, 26.065], [1.934, 4.184, 24.13], [0.002, 0.087, 27.978], [0.001, 1.434, 29.901], [1.933, 2.766, 29.902], [1.934, 4.183, 28.007], [0.015, 5.54, 16.412], [0.008, 6.92, 18.329], [1.941, 8.275, 18.365], [1.951, 9.563, 16.409], [0.001, 5.54, 20.253], [0.003, 6.915, 22.182], [1.935, 8.283, 22.197], [1.933, 9.664, 20.276], [0.002, 5.551, 24.116], [0.002, 6.914, 26.046], [1.934, 8.279, 26.066], [1.934, 9.644, 24.133], [0.002, 5.553, 27.978], [0.002, 6.886, 29.914], [1.934, 8.224, 29.895], [1.934, 9.644, 28.004], [3.85, 0.012, 16.406], [3.868, 1.456, 18.281], [5.794, 2.841, 18.316], [5.79, 4.251, 16.434], [3.868, 0.098, 20.239], [3.866, 1.452, 22.182], [5.796, 2.818, 22.208], [5.798, 4.17, 20.274], [3.864, 0.085, 24.116], [3.865, 1.449, 26.049], [5.795, 2.817, 26.065], [5.795, 4.186, 24.135], [3.864, 0.089, 27.985], [3.864, 1.43, 29.922], [5.795, 2.766, 29.889], [5.795, 4.185, 28.001], [3.871, 5.571, 16.425], [3.858, 6.919, 18.353], [5.786, 8.269, 18.346], [5.765, 9.574, 16.393], [3.865, 5.53, 20.264], [3.864, 6.913, 22.186], [5.796, 8.282, 22.193], [5.799, 9.655, 20.265], [3.864, 5.552, 24.121], [3.864, 6.914, 26.051], [5.795, 8.279, 26.065], [5.795, 9.643, 24.13], [3.864, 5.554, 27.983], [3.864, 6.885, 29.922], [5.796, 8.224, 29.898], [5.795, 9.643, 28.005]]}, "run_times": ["r²SCAN+rVV10 relaxation of a strained layer in VASP, 2 runs (4 to 32 atoms): 40 to 1,527 s each on 16 vCPUs (AMD EPYC).", "r²SCAN and HSE06 levels of a strained layer in VASP, 2 runs (4 to 32 atoms): 30 to 1,584 s each on 16 vCPUs (AMD EPYC).", "r²SCAN levels of a strained layer, without and with spin–orbit coupling, in VASP, 2 runs (4 to 32 atoms): 31 to 618 s each on 16 vCPUs (Intel Xeon).", "r²SCAN relaxation of the superlattice in VASP (128 atoms): 4,108 s on 60 vCPUs (AMD EPYC)."]}